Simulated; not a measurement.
{"formula": "FeMoO4", "space_group": "P2_1/c", "property": "relaxed structure and formation energy", "method": {"name": "r²SCAN+U (U = 2.5 eV on Fe and 2.7 eV on Mo)", "program": "dft", "known_error": "On oxides and halides with a U in our tests, it missed measured formation enthalpies by 0.03 eV per atom and volumes by 1% on average. Its competing phases and elements may have used any of our builds. Put on one zero, their energies agreed within 0.13 meV per atom in nine of ten, but about one magnetic run in fifty ended in another state."}, "notes": ["A learned potential took the relaxation's first steps, and DFT finished it. No distortion of lower symmetry was looked for, except any that an order of spins or orbitals brings, so the crystal may be unstable against one.", "The hull is built from a list of measured and predicted phases of these elements, in the same method. Most of those were relaxed by a learned potential and then loosely by DFT, which in a few left the potential's cell as it was.", "The energies of the metals with a U, and of O₂, F₂ and Cl₂, each have a shift that is fitted to measured formation enthalpies.", "A label such as O1 counts that element's sites, in the structure's order.", "The formation energy is relative to Fe's fitted energy, Mo's fitted energy and O₂'s fitted energy.", "Its gap is called direct or indirect in the zone of the magnetic cell, which is twice as large as the crystal's primitive cell and folds its bands.", "In our tests on oxides, the gap in r²SCAN with a U missed measured ones by 0.5 eV on average, and was about as often too wide as too narrow.", "r²SCAN+U can choose the wrong magnetic order, or give one to a crystal that really has none."], "caution": "Some of these results are doubtful; see the notes after them.", "structure": {"cell": {"a": 5.48, "b": 8.61, "c": 8.156, "beta": 122.52}, "sites": [["Fe", "4e", 0.1536, 0.0487, 0.3839], ["Mo", "4e", 0.3567, 0.6895, 0.6044], ["O", "4e", 0.1338, 0.6396, 0.0409], ["O", "4e", 0.1945, 0.5638, 0.4049], ["O", "4e", 0.3006, 0.25, 0.8393], ["O", "4e", 0.3991, 0.5938, 0.8129]], "relaxed_in": "r²SCAN+U (U = 2.5 eV on Fe and 2.7 eV on Mo)", "before_relaxation": {"source": "a calculated one from the Alexandria database", "space_group": "P2_1/c", "cell": {"a": 5.634, "b": 8.739, "c": 8.306, "beta": 123.16}, "sites": [["Fe", "4e", 0.1634, 0.0525, 0.3905], ["Mo", "4e", 0.3462, 0.6886, 0.6041], ["O", "4e", 0.1258, 0.6395, 0.0412], ["O", "4e", 0.1811, 0.5639, 0.4028], ["O", "4e", 0.3166, 0.2487, 0.843], ["O", "4e", 0.3999, 0.59, 0.8151]]}}, "values": {"formation_energy_eV_per_atom": -1.828, "energy_above_hull_meV_per_atom": 34, "band_gap_eV": 2.17, "gap_is_direct": false, "least_direct_gap_eV": 2.2, "density_g_per_cm3": 4.42, "volume_Å3_per_atom": 13.52, "magnetic_order": "antiferromagnetic", "kind_of_order_is_decided_in_this_method": true, "net_moment_μB_per_formula_unit": 0.0, "dimensions_of_bonding": 3, "is_polar": false, "nearest_neighbours_Å": {"Mo–O": 1.75, "Fe–O": 2.02}, "neighbours": {"Fe": "6 O (5 at 2.02 to 2.12 and 1 at 2.40 Å) [FeO₆ octahedron, uneven bonds, angles 76 to 115°]", "Mo": "4 O at 1.75 to 1.80 Å [MoO₄ tetrahedron]", "O1": "1 Mo at 1.80 Å and 2 Fe at 2.10 and 2.12 Å", "O2": "1 Mo at 1.75 Å and 1 Fe at 2.09 Å (Mo–O–Fe 142°)", "O3": "1 Mo at 1.76 Å and 1 Fe at 2.02 Å (Mo–O–Fe 133°)", "O4": "1 Mo at 1.79 Å and 2 Fe at 2.12 and 2.40 Å"}, "shortest_distances_of_other_pairs_Å": {"Fe–Fe": 3.25, "Fe–Mo": 3.45}, "lowest_mixture_of_other_formulas": [{"formula": "Fe2Mo3O12", "space_group": "Pbcn", "share_of_atoms": 0.472, "formation_energy_eV_per_atom": -1.854, "structure_is_from": "the Materials Project"}, {"formula": "Fe2O3", "space_group": "R-3c", "share_of_atoms": 0.278, "formation_energy_eV_per_atom": -1.703, "structure_is_from": "the Materials Project"}, {"formula": "MoO2", "space_group": "P4_2/mnm", "share_of_atoms": 0.25, "formation_energy_eV_per_atom": -2.052, "structure_is_from": "the Materials Project"}], "energy_above_that_mixture_meV_per_atom": 34}, "measured": ["Measured on FeMoO4 (β (MnMoO4 type, monoclinic), C2/m): density 4.368 g/cm³ (X-ray density).", "Measured on FeMoO4 (phase not stated): formation enthalpy -1075 kJ/mol (298 K).", "Measured on FeMoO4 (phase not stated): formation enthalpy -257.5 kcal/mol (298 K)."], "notes_on_the_results": {"notes": ["Through its 6 O, Fe shares edges with 2 Fe, and corners with 6 Mo. Through its 4 O, Mo shares corners with 6 Fe.", "Another structure of this formula, one built by analogy with a form of MnMoO₄, in space group P2/c, lies 26 meV per atom below the crystal. That structure has a formation energy of −1.854 eV per atom and 11.1 Å³ per atom, and is listed with 12 atoms in its primitive cell. On its own mesh of k-points, that structure's gap is 1.2 eV in r²SCAN+U (a full calculation may find another magnetic order, and a gap that differs by about 1 eV).", "Another structure of this formula, one from the Materials Project in space group P-1, lies 14 meV per atom below the crystal.", "Occupations of the d shells' natural orbitals, out of 1 for each spin, with U = 2.5 eV on Fe and 2.7 eV on Mo: Fe, majority 1.00, 0.99 × 2, 0.98 × 2 and minority 0.97, 0.11, 0.07, 0.04, 0.03; Mo, 0.41, 0.40 × 2, 0.39, 0.37 in both spins.", "The electrons with a U may settle in several states, and this is the lowest that a search found in this cell."]}, "run_times": {"relaxation_and_ground_state": ["The learned potential PET-OMat, first guess at the structure, which DFT may not use (24 atoms): 7 s on 4 vCPUs (AMD EPYC).", "r²SCAN+U single point, 18 runs (spin-polarised): from 18 s (24 atoms, 20 k-points, light settings) to 2.3 min (48 atoms, 60 k-points) on 16 vCPUs (Intel Xeon), summing to 12 min.", "r²SCAN+U single point, 7 runs (24 atoms, light settings): from 16 s (20 k-points) to 52 s (24 k-points, spin-polarised) on 4 vCPUs (Intel Xeon), summing to 5.0 min.", "r²SCAN+U search for the lowest filling of the orbitals (24 atoms, 8 k-points, spin-polarised, light settings): 26 min on 4 vCPUs (Intel Xeon).", "r²SCAN+U search for the lowest filling of the orbitals (48 atoms, 6 k-points, spin-polarised, light settings): 6.0 min on 16 vCPUs (Intel Xeon).", "r²SCAN+U relaxation (24 atoms, 36 k-points, spin-polarised, 10 steps): 76 s on 16 vCPUs (Intel Xeon).", "r²SCAN+U single point with band energies, 3 runs (48 atoms, 60 k-points, spin-polarised): from 3.0 min (bands at 34 k-points) to 4.3 min (bands at 77 k-points) on 16 vCPUs (Intel Xeon), summing to 11 min.", "Together these used 10 vCPU-hours."]}}